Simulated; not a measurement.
{"formula": "Y12Co6Bi", "space_group": "Im-3", "property": "magnetic ground state among collinear orders", "method": {"name": "r²SCAN", "program": "dft", "known_error": "On metals of V to Ni other than oxides and halides in our tests, it told rightly whether a magnet has a net moment or is an antiferromagnet in 82 of 96, made strong magnets' net moments 14% too large on average, and gave moments to 13 of 22 that have no magnetic order. Its competing phases and elements may have used any of our builds. Put on one zero, their energies agreed within 0.13 meV per atom in nine of ten, but about one magnetic run in fifty ended in another state."}, "notes": ["The moments are spins alone, and a site's is that within a sphere whose radius is about 0.4 of its atom's shortest bond.", "The values with spin–orbit coupling rest on a further run, with no atom moved and the spins started along c. All the others leave it out.", "The polarisation is averaged over about 0.1 eV.", "Moments that are too large can reverse the polarisation's sign, as they do in iron.", "r²SCAN puts the magnetic metals Cr, Fe and Co too low in energy beside many of their compounds, so one that has been made can seem unstable, most of all where that element is among its competing phases.", "In our tests r²SCAN made most magnetic metals' net moments too large, a few by over half. A weak moment can be several times too large, and even a large one may not be real."], "caution": "Some of these results are doubtful; see the notes after them.", "structure": {"cell": {"a": 9.759}, "sites": [["Y", "24g", 0, 0.195, 0.3049], ["Co", "12e", 0.1106, 0, 0.5], ["Bi", "2a", 0, 0, 0]], "relaxed_in": "r²SCAN", "starting_structure": "a calculated one from the Alexandria database"}, "values": {"magnetic_order": "ferrimagnetic", "kind_of_order_is_decided_in_this_method": true, "net_moment_μB_per_formula_unit": 1.09, "magnetisation_T": 0.027, "site_moments_μB": {"Y": -0.12, "Co": 0.95}, "spin_polarisation_at_fermi_level_percent": 61, "with_spin_orbit": {"sizes_of_spin_moments_μB": {"Co": 0.95}, "net_spin_moment_μB_per_formula_unit": 1.12}, "without_it_on_the_same_k_points": {"sizes_of_spin_moments_μB": {"Co": 0.95}, "net_spin_moment_μB_per_formula_unit": 1.12}, "list_of_orders": [{"order": "parallel spins on Co", "energy_meV_per_magnetic_atom": 0}, {"order": "spins opposed in 1/3 of the Co–Co pairs at 3.95 Å", "energy_meV_per_magnetic_atom": 9.1}, {"order": "spins opposed in 2/3 of the Co–Co pairs at 3.95 Å (0.8 μB on Co)", "energy_meV_per_magnetic_atom": 18.4}, {"order": "spins opposed in all of the Co–Co pairs at 3.95 Å (0.8 μB on Co)", "energy_meV_per_magnetic_atom": 19.0}]}, "ground_state": {"method": "r²SCAN", "program": "dft", "energy_above_hull_meV_per_atom": 13}, "notes_on_the_results": {"notes": ["By their coarse meshes of k-points, the list's energies can be several meV off.", "The sites' moments are largely cancelled by an opposed spin that is spread over the other atoms and between them.", "This is the lowest state found from seven collinear starts. The list's distances and energies, per Co, are from rougher runs with fewer k-points, on the structure relaxed from parallel spins. With the two compared states relaxed and with the full k-points, the best other state whose large spins aren't parallel lies 6.8 meV per Co higher. The list leaves out the state without moments, which lies at +33."]}}